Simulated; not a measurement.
{"formula": "Ag2PO3F", "space_group": "C2/c", "property": "point defect", "of": {"defect": "Pr on Ag's site", "site": ["Ag", "4e", 0, 0.0336, 0.25]}, "method": {"name": "DD-RSH-CAM supercell at one k-point, with the atoms held where r²SCAN left them after a search in PBEsol, and corrected for its size, with the 4f electrons of Pr held in the core, as many as Pr³⁺ has", "program": "VASP 6.6.1, with our DFT code for the band gap and the permittivities, and pydefect 0.10.1 for the correction", "known_error": "This sort of defect wasn't checked systematically, but donors' levels deeper than 0.1 eV were 0.4 eV from measured ones on average, and anion vacancies' 0.2 eV; any level at which the 4f shell of Pr gains or loses an electron is missing, and so is any charge that needs one."}, "notes": ["Charges from +2 to 0 were calculated, in a supercell of 112 atoms whose images lie 10.8 Å apart. There, at one mean-value k-point, away from Γ, VASP relaxed twelve defect structures with PBEsol, and then, with r²SCAN, the best at each charge that the defect held. A relaxation stops, often at its first step in the second functional, once it is predicted to gain under 4 meV more in the first or 8 meV in the second, and that gain is counted. One that runs out of steps may have up to 50 meV left. The size correction (after Kumagai and Oba) uses a static permittivity of 7.5 to 9.1 by axis. Of three sites it is on the one that is lowest at a charge of +2, by 0.26 and 0.66 eV in PBEsol. Its other charges were started only there, and on another site its levels may differ.", "The 4f electrons of Pr are held in the core, so any band edge, level or trapping that they would bring is left out.", "Only the nearest neighbours are listed, so longer bonds may be left out.", "In our tests on nine oxides of Zn, Cd or main-group metals, DD-RSH-CAM's gap was always wider than the measured one, by 0.7 eV on average. So this gap may be too wide, and levels may lie nearer one edge or both than is given.", "The remaining notes are on the crystal's structure and ground state.", "r²SCAN puts Cu's and Ag's filled d levels too high, so such a compound's gap is typically 0.8 to 1.5 eV too narrow, and can close."], "caution": "Some of these results are doubtful; see the notes after them.", "values": {"host_band_gap_eV": 4.63, "stable_charges": [2, 1, 0], "further_charges_may_be_stable": true, "transition_levels": [{"charges": "+2/+1", "above_valence_band_eV": null, "below_conduction_band_eV": null}, {"charges": "+1/0", "above_valence_band_eV": null, "below_conduction_band_eV": null}]}, "structure": {"cell": {"a": 9.35, "b": 5.446, "c": 14.825, "beta": 84.83}, "sites": [["Ag", "4a", 0, 0, 0], ["Ag", "4e", 0, 0.0336, 0.25], ["Ag", "8f", 0.1255, 0.4466, 0.6768], ["P", "8f", 0.1947, 0.4506, 0.883], ["O", "8f", 0.0802, 0.2547, 0.8751], ["O", "8f", 0.1539, 0.1491, 0.1146], ["O", "8f", 0.1839, 0.3364, 0.3176], ["F", "8f", 0.1571, 0.4339, 0.4805]], "relaxed_in": "r²SCAN", "starting_structure": "a measured one from the Crystallography Open Database"}, "ground_state": {"method": "r²SCAN", "program": "our DFT code", "energy_above_hull_meV_per_atom": 4, "magnetic_order": "none"}, "notes_on_the_results": {"notes": ["VASP then ran DD-RSH-CAM on two of the defect's structures and on the perfect cell, with the atoms held. Those are the states that were stable in r²SCAN or might become so, and the hybrid hasn't tested any other charge. The valence-band top is the perfect cell's highest level, moved by r²SCAN's step from its k-point to the true top, and the gap of 4.6 eV is DD-RSH-CAM's by our DFT code. DD-RSH-CAM's share of exact exchange falls from 100% at short range to 30% at long range, which is the inverse of the crystal's electronic permittivity, and is half way between at 0.3 Å.", "A carrier that is widely spread in r²SCAN isn't shown to be localised in the hybrid. In so small a cell its exchange with itself and the size correction then make its level too deep, so that isn't settled.", "As the Fermi level rises through the gap, the defect's charge goes from +2 to +1, then 0. (+2/+1) isn't settled, and came out 4.10 eV above the valence-band top and 0.53 eV below the conduction-band bottom. (+1/0) isn't settled: at a charge of 0, a further electron may well be held like the one before it, but this method can't show by how much. It isn't known whether the defect can turn negative.", "Counting from the valence-band top, the study from r²SCAN's energies, in HSE06's gap of 2.7 eV, has (+2/+1) not settled; (+1/0) not settled. Not all of that study's levels are settled.", "At a charge of +2, it has 8 O at 2.41 to 2.64 Å, where Ag had 6 O at 2.44 to 2.64 Å, and 2 Ag atoms have moved 0.8 Å away from the defect's site. At a charge of +1, with one unpaired electron, it has 8 O at 2.33 to 2.65 Å, where Ag had 6 O at 2.44 to 2.64 Å, and 2 Ag atoms have moved 1.3 Å away from the defect's site.", "At a charge of +1, DD-RSH-CAM leaves a force of 0.8 eV/Å, net of any in the perfect cell, on an atom, so that state might gain up to some tenths of an eV by relaxing. At a charge of +1 the structure wasn't relaxed in the hybrid, and may spread the electron too far in so polar a crystal, so its level may be deeper."]}, "run_times": {"this_property": ["Our DFT code, r²SCAN DFPT permittivity and Born charges with their ground state (28 atoms, 72 k-points, further k-points of its own for the field's response): 2.6 min on 16 vCPUs (AMD EPYC).", "Our DFT code, RPA@r²SCAN dielectric matrix at one q-point with its ground state (28 atoms, 3 k-points, 1,568 empty bands, 150 eV screening cutoff): 61 s on 16 vCPUs (AMD EPYC).", "Our DFT code, DD-RSH-CAM single point (28 atoms, 42 k-points): 7.1 min on 16 vCPUs (AMD EPYC).", "Our DFT code, DD-RSH-CAM's screened stand-in single point with band energies (28 atoms, 42 k-points, bands at 2 k-points): 6.6 min on 16 vCPUs (AMD EPYC).", "Our DFT code, r²SCAN single point (28 atoms, 24 k-points): 15 s on 4 vCPUs (AMD EPYC).", "Our DFT code, HSE06 single point with band energies (28 atoms, 42 k-points, bands at 2 k-points): 7.6 min on 16 vCPUs (AMD EPYC).", "Our DFT code, r²SCAN single point with band energies (28 atoms, 54 k-points, bands at 4 k-points): 11 s on 16 vCPUs (AMD EPYC).", "Our DFT code, r²SCAN DFPT Γ-point phonons, permittivity and Born charges with their ground state (28 atoms, 72 k-points, further k-points of its own for the field's response): 6.0 min on 16 vCPUs (AMD EPYC).", "pydefect, finite-size charge corrections, 14 runs: 2 to 9 s each on 4 vCPUs (AMD EPYC), summing to 43 s.", "Its runs, timed or not, include those on the perfect crystal, and the semilocal search for the defect's structures."]}}